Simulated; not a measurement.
{"formula": "BaCeAuSe2S", "space_group": "Cmcm", "property": "relaxed structure and formation energy", "method": {"name": "r²SCAN+rVV10", "program": "dft"}, "notes": ["A learned potential took the relaxation's first steps, and DFT finished it. No distortion of lower symmetry was looked for, except any that an order of spins or orbitals brings, so the crystal may be unstable against one.", "The values with spin–orbit coupling rest on a further run, with no atom moved and the spins started along c. All the others leave it out.", "The hull is built from a list of measured and predicted phases of these elements, in the same method. Most of those were relaxed by a learned potential and then loosely by DFT, which in a few left the potential's cell as it was.", "In our tests the cohesive energies of 22 transition metals missed by 0.4 eV per atom on average, and a compound carries its elements' errors in proportion.", "Our list of phases has no other structure of this formula, so none was compared.", "r²SCAN leaves the 4f electron of trivalent Ce at the Fermi level, which can make an insulator a metal. A partly filled 4f shell has several states in r²SCAN, and a calculation can end in one that is up to 0.1 eV per atom above the lowest.", "Its gap is called direct or indirect in the zone of the magnetic cell, which is twice as large as the crystal's primitive cell and folds its bands.", "Beside the open 4f shell of trivalent Ce, Eu or Yb, the gap in r²SCAN+rVV10 usually opens at the 4f levels, and was 4 to 8 times too narrow in our tests on five oxides.", "r²SCAN+rVV10 can choose the wrong magnetic order, or give one to a crystal that really has none.", "The moment on Ce is the spin alone, without the orbital moment, which opposes the spin and is usually larger."], "caution": "Some of these results are doubtful; see the notes after them.", "structure": {"cell": {"a": 4.281, "b": 13.966, "c": 10.698}, "sites": [["Ba", "4c", 0, 0.2599, 0.25], ["Ce", "4a", 0, 0, 0], ["Au", "4c", 0, 0.5302, 0.25], ["Se", "8f", 0, 0.3555, 0.5572], ["S", "4c", 0, 0.9258, 0.25]], "relaxed_in": "r²SCAN+rVV10", "before_relaxation": {"source": "a calculated one from the Open Quantum Materials Database", "space_group": "Cmcm", "cell": {"a": 4.317, "b": 14.251, "c": 10.856}, "sites": [["Ba", "4c", 0, 0.2604, 0.25], ["Ce", "4a", 0, 0, 0], ["Au", "4c", 0, 0.5302, 0.25], ["Se", "8f", 0, 0.3552, 0.5585], ["S", "4c", 0, 0.9244, 0.25]]}}, "values": {"formation_energy_eV_per_atom": -1.802, "energy_above_hull_meV_per_atom": 7, "cohesive_energy_eV_per_atom": 4.95, "band_gap_eV": 0.71, "gap_is_direct": false, "least_direct_gap_eV": 0.72, "density_g_per_cm3": 6.9, "volume_Å3_per_atom": 26.65, "magnetic_order": "antiferromagnetic", "kind_of_order_is_decided_in_this_method": false, "net_moment_μB_per_formula_unit": 0.0, "formation_energy_with_spin_orbit_eV_per_atom": -1.798, "band_gap_with_spin_orbit_eV": 0.67, "dimensions_of_bonding": 3, "is_polar": false, "nearest_neighbours_Å": {"Au–S": 2.59, "Au–Se": 2.61, "Ce–S": 2.87, "Ba–S": 3.16}, "neighbours": {"Ba": "2 S at 3.16 Å and 6 Se (4 at 3.38 and 2 at 3.55 Å)", "Ce": "2 S at 2.87 Å, 4 Se at 3.01 Å and 4 Au at 3.45 Å [CeS₂Se₄ octahedron, angles 87 to 93°]", "Au": "2 S at 2.59 Å, 2 Se at 2.61 Å and 4 Ce at 3.45 Å [AuS₂Se₂ tetrahedron, angles 104 to 112°]", "Se": "1 Au at 2.61 Å, 2 Ce at 3.01 Å and 3 Ba (2 at 3.38 and 1 at 3.55 Å)", "S": "2 Au at 2.59 Å (112° apart), 2 Ce at 2.87 Å and 2 Ba at 3.16 Å"}, "shortest_distances_of_other_pairs_Å": {"Ba–Au": 3.78}, "lowest_mixture_of_other_formulas": [{"formula": "BaCeAuSe3", "space_group": "Cmcm", "share_of_atoms": 0.4, "formation_energy_eV_per_atom": -1.764, "structure_is_by_analogy": true}, {"formula": "Ce3S5", "space_group": "Pnma", "share_of_atoms": 0.267, "formation_energy_eV_per_atom": -2.321, "structure_is_by_analogy": true}, {"formula": "BaSe", "space_group": "Fm-3m", "share_of_atoms": 0.2, "formation_energy_eV_per_atom": -2.395, "structure_is_from": "the Materials Project"}, {"formula": "AuSe", "space_group": "C2/m", "share_of_atoms": 0.067, "formation_energy_eV_per_atom": -0.088, "structure_is_from": "the Materials Project"}, {"formula": "Au", "share_of_atoms": 0.067}], "energy_above_that_mixture_meV_per_atom": 7}, "notes_on_the_results": {"notes": ["Through its 6 Se and 2 S, Ba shares faces with 2 Ba, edges with 4 Ba, 6 Ce and 3 Au, and corners with 4 Ce and 4 Au. Through its 4 Se and 2 S, Ce shares edges with 6 Ba, 2 Ce and 4 Au, and corners with 4 Ba and 2 Ce (Ce–S–Ce 138°). Through its 2 Se and 2 S, Au shares edges with 3 Ba and 4 Ce, and corners with 4 Ba and 2 Au (Au–S–Au 112°).", "The formation energy is relative to bcc Ba, fcc Ce, fcc Au, trigonal Se and orthorhombic S₈.", "The magnetic order is undecided, since the states that were compared may fill their orbitals differently."], "on_the_method": {"known_error": "On compounds with a large volume per atom in our tests, it missed measured formation enthalpies by 0.06 eV per atom and volumes by 1.7% on average. Its competing phases and elements may have used any of our builds. Put on one zero, their energies agreed within 0.13 meV per atom in nine of ten, but about one magnetic run in fifty ended in another state."}}, "run_times": {"relaxation_and_ground_state": ["The learned potential PET-MAD, first guess at the structure, which DFT may not use (12 atoms): 11 s on 4 vCPUs (Intel Xeon).", "r²SCAN+rVV10 single point, 3 runs (12 atoms, 48 k-points, spin-polarised): from 1.8 min (light settings) to 2.8 min on 4 vCPUs (Intel Xeon), summing to 7.3 min.", "r²SCAN+rVV10 single point, 11 runs (spin-polarised): from 25 s (12 atoms, 48 k-points, light settings) to 2.9 min (24 atoms, 60 k-points) on 16 vCPUs, summing to 14 min.", "r²SCAN+rVV10 relaxation, 2 runs (spin-polarised, 6 steps): 2.5 min (24 atoms, 36 k-points) and 2.7 min (12 atoms, 81 k-points) on 16 vCPUs.", "r²SCAN+rVV10 single point (12 atoms, 48 k-points, light settings): 14 s on 4 vCPUs (Intel Xeon).", "r²SCAN+rVV10 single point with band energies, 3 runs (24 atoms, spin-polarised): from 69 s (60 k-points, bands at 26 k-points) to 3.9 min (60 k-points, bands at 99 k-points) on 16 vCPUs, summing to 8.9 min.", "r²SCAN+rVV10+SOC single point with band energies (24 atoms, 20 k-points, bands at 12 k-points): 65 s on 16 vCPUs (AMD EPYC).", "Together these used 8.3 vCPU-hours."]}}